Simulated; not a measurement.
{"formula": "Ce8C3O4N", "space_group": "R-3m", "property": "electric field gradients and quadrupole couplings", "method": {"name": "r²SCAN", "program": "dft", "known_error": "In our tests on 74 crystals, none a known magnet or with a U, 83 quadrupole couplings lay typically 10% from the measured ones, but small ones can be far off, and in four salts with nearly degenerate d orbitals Fe's Mössbauer splittings were mostly 1.6 to 3 times too large."}, "notes": ["The gradients are for atoms at rest. Vzz is the tensor's principal value of largest size. A coupling is the size of eQVzz/h, for the isotope's tabulated quadrupole moment Q (Stone, IAEA, INDC(NDS)-0833, 2021). A site's number counts its element's sites in the structure's order.", "Spin–orbit coupling is left out, which can move the gradients at and beside Ce. In our tests it moved some heavy elements' by next to nothing, and Bi's in Bi₂Se₃ by over half.", "The remaining notes are on the crystal's structure and ground state.", "r²SCAN leaves the 4f electron of trivalent Ce at the Fermi level, which can make an insulator a metal. A partly filled 4f shell has several states in r²SCAN, and a calculation can end in one that is up to 0.1 eV per atom above the lowest.", "r²SCAN can give a metal moments that are too large, or that the real one lacks, and can choose the wrong order."], "caution": "Some of these results are doubtful; see the notes after them.", "values": {"sites": {"Ce1": {"Vzz_1e21_V_per_m2": null}, "Ce2": {"Vzz_1e21_V_per_m2": null}, "C": {"Vzz_1e21_V_per_m2": -0.05, "asymmetry": 0.8}, "O1": {"Vzz_1e21_V_per_m2": -0.38, "asymmetry": 0.02, "isotope": "17O", "quadrupole_coupling_size_MHz": 0.238, "highest_NQR_line_MHz": 0.071}, "O2": {"Vzz_1e21_V_per_m2": -0.33, "asymmetry": 0.25, "isotope": "17O", "quadrupole_coupling_size_MHz": 0.207, "highest_NQR_line_MHz": 0.061}, "N": {"Vzz_1e21_V_per_m2": 0.12, "asymmetry": 0.17, "Vzz_axis": "at 47° to its shortest bond (to Ce)", "isotope": "14N", "quadrupole_coupling_size_MHz": 0.06, "highest_NQR_line_MHz": 0.048}}}, "structure": {"cell": {"a": 7.27, "c": 17.597}, "sites": [["Ce", "6c", 0, 0, 0.2497], ["Ce", "18h", 0.1661, 0.8339, 0.5825], ["C", "9d", 0.5, 0, 0.5], ["O", "3a", 0, 0, 0], ["O", "9e", 0.5, 0, 0], ["N", "3b", 0, 0, 0.5]], "relaxed_in": "r²SCAN", "starting_structure": "a calculated one from the Alexandria database"}, "ground_state": {"method": "r²SCAN", "program": "dft", "energy_above_hull_meV_per_atom": 1, "magnetic_order": "antiferromagnetic", "kind_of_order_is_decided_in_this_method": false}, "notes_on_the_results": {"notes": ["In 10²¹ V/m², Vzz comes out as +3.25 (asymmetry 0.01) at Ce1 and +4.35 (asymmetry 0.68) at Ce2. That isn't given as a value, since the f shell may be partly filled, and this calculation can't be relied on for which of its orbitals are filled.", "By Löwdin's projections, N's p orbital along the axis of Vzz holds 1.37 electrons, and the two across it 1.36 each on average. These counts move charge from anions to cations, so they compare only between sites with like neighbours, and to about 0.03 electron. In our tests an imbalance of under 0.2 electron followed the gradient poorly.", "At C, O1 and O2, a coarser mesh of k-points may change the gradient by up to a quarter, or by 0.04 × 10²¹ V/m² where it is small.", "The gradients are those of the magnetic state, whose order, uneven filling of the orbitals or slight distortion can give a site a gradient or an asymmetry that the structure's symmetry forbids. Where it makes a site's atoms differ, the largest is given. Vzz runs from +2.98 to +3.25 at Ce1, from +4.19 to +4.35 at Ce2, from −0.05 to +0.03 at C and from −0.33 to −0.30 at O2. An NQR line leaves out the hyperfine field of that order, which would split it.", "Where the asymmetry is near 1, Vzz's sign and axis say little.", "The remaining notes are on the crystal's structure and ground state.", "The magnetic order is undecided, since the lowest states are too close to rank with confidence."]}, "run_times": {"this_property": ["r²SCAN single point with electric field gradients, 2 runs (32 atoms, spin-polarised): 11 min (200 k-points) and 18 min (96 k-points) on 16 vCPUs.", "r²SCAN single point (32 atoms, 512 k-points, spin-polarised): 31 min on 32 vCPUs (Intel Xeon).", "Together these used 24 vCPU-hours."]}}